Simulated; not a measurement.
{"formula": "MgAl2Te4", "space_group": "I-42m", "property": "infrared spectrum", "method": {"name": "r²SCAN+rVV10, from the harmonic vibrations at Γ and the Born charges, with the response to a field in r²SCAN", "program": "dft", "known_error": "In our tests of r²SCAN on 200 measured infrared and Raman lines of 41 crystals, half of the frequencies were within 1.6% and nine in ten within 7%, soft ones worst, but no intensity was compared with a measurement."}, "notes": ["By symmetry, the optical modes are 2A1 + 2B1, seen in Raman spectra alone; 3B2 + 5E, seen in both Raman and infrared spectra; and A2, seen in neither.", "Only a few kinds of bond are examined in naming a mode's motion, so it may also stretch others.", "The lines are at their harmonic, transverse frequencies. Stability away from Γ wasn't calculated. Intensities are areas, averaged over directions and for a mole of the formula as it's written. A relative one has the largest as 100, and is null where symmetry forbids the line. Brackets give the direction of the field that is absorbed. Only the main shares of the kinetic energy are given.", "The values leave out spin–orbit coupling.", "The remaining notes are on the crystal's structure and ground state.", "The gap in r²SCAN+rVV10 is typically 20 to 30% too narrow, by our tests.", "With spin–orbit coupling a gap in r²SCAN+rVV10 is usually too narrow, so it needn't be nearer the real one than the gap without."], "caution": "The crystal's structure or ground state is in some doubt; see the notes after the results.", "values": {"infrared_active_lines": 8, "strongest_line_cm-1": 271, "its_intensity_km_per_mol": 1448, "total_intensity_km_per_mol": 2028, "highest_polar_longitudinal_frequency_cm-1": 372, "lines": [{"frequency_cm-1": 64, "symmetry": "E (⊥ c)", "relative_intensity": 0, "raman_active": true, "kinetic_energy": "Te 88%"}, {"frequency_cm-1": 83, "symmetry": "B1", "relative_intensity": null, "raman_active": true, "kinetic_energy": "Te 84%, Al 16%"}, {"frequency_cm-1": 86, "symmetry": "E (⊥ c)", "relative_intensity": 0, "raman_active": true, "kinetic_energy": "Te 90%"}, {"frequency_cm-1": 94, "symmetry": "B2 (∥ c)", "relative_intensity": 0, "raman_active": true, "kinetic_energy": "Te 90%"}, {"frequency_cm-1": 102, "symmetry": "A1", "relative_intensity": null, "raman_active": true, "kinetic_energy": "Te 100%"}, {"frequency_cm-1": 136, "symmetry": "A2", "relative_intensity": null, "raman_active": false, "kinetic_energy": "Te 100%"}, {"frequency_cm-1": 140, "symmetry": "A1", "relative_intensity": null, "raman_active": true, "kinetic_energy": "Te 100%"}, {"frequency_cm-1": 243, "symmetry": "B2 (∥ c)", "relative_intensity": 25, "raman_active": true, "kinetic_energy": "Mg 82%, Te 16%", "motion": "stretches Mg–Te"}, {"frequency_cm-1": 256, "symmetry": "E (⊥ c)", "relative_intensity": 0, "raman_active": true, "kinetic_energy": "Mg 72%", "motion": "stretches Mg–Te"}, {"frequency_cm-1": 271, "symmetry": "E (⊥ c)", "relative_intensity": 100, "raman_active": true, "kinetic_energy": "Al 72%, Te 16%", "motion": "stretches Al–Te"}, {"frequency_cm-1": 279, "symmetry": "B1", "relative_intensity": null, "raman_active": true, "kinetic_energy": "Al 84%, Te 16%", "motion": "stretches Al–Te"}, {"frequency_cm-1": 305, "symmetry": "E (⊥ c)", "relative_intensity": 0, "raman_active": true, "kinetic_energy": "Al 92%", "motion": "stretches Al–Te"}, {"frequency_cm-1": 361, "symmetry": "B2 (∥ c)", "relative_intensity": 13, "raman_active": true, "kinetic_energy": "Al 89%", "motion": "stretches Al–Te"}]}, "structure": {"cell": {"a": 5.959, "c": 12.593}, "sites": [["Mg", "2a", 0, 0, 0], ["Al", "4d", 0, 0.5, 0.25], ["Te", "8i", 0.2279, 0.2279, 0.3759]], "relaxed_in": "r²SCAN+rVV10", "starting_structure": "a calculated one from the Alexandria database"}, "ground_state": {"method": "r²SCAN+rVV10", "program": "dft", "energy_above_hull_meV_per_atom": 17, "magnetic_order": "none"}, "notes_on_the_results": {"notes": ["The Born charges, as means over directions and each element's atoms, are 1.96 for Mg, 2.36 for Al and −1.67 for Te. A line's dipole needn't follow from the mean Born charges, since their principal values run from 1.69 to 2.50 for Mg, from 1.80 to 2.65 for Al and from −2.39 to −0.87 for Te.", "The remaining notes are on the crystal's structure and ground state.", "The crystal lies 17 meV per atom above another structure of this formula, one built by analogy with a form of ZnAl₂Te₄, in space group I-4."]}, "run_times": {"this_property": ["r²SCAN+rVV10 finite-difference Γ-point phonons with their ground state (7 atoms, 75 k-points): 33 s on 16 vCPUs (Intel Xeon).", "r²SCAN DFPT permittivity and Born charges with their ground state (7 atoms, 75 k-points, further k-points of its own for the field's response): 67 s on 4 vCPUs (Intel Xeon).", "Together these used 13 vCPU-minutes."]}}